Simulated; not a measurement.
{"formula": "Ca(OH)I·4H2O", "space_group": "P-1", "property": "relaxed structure and formation energy", "method": {"name": "r²SCAN+rVV10", "program": "dft", "known_error": "On layered crystals in our tests, it missed measured formation enthalpies by 0.08 eV per atom and volumes by 1.9% on average. Its competing phases and elements may have used any of our builds. Put on one zero, their energies agreed within 0.13 meV per atom in nine of ten, but about one magnetic run in fifty ended in another state."}, "notes": ["The values with spin–orbit coupling rest on a further run, with no atom moved. All the others leave it out.", "The hull is built from a list of measured and predicted phases of these elements, in the same method. Most of those were relaxed by a learned potential and then loosely by DFT, which in a few left the potential's cell as it was.", "The formation energy leaves out zero-point energy, which matters with so much hydrogen.", "A label such as O1 counts that element's sites, in the structure's order.", "The formation energy is relative to fcc Ca, O₂ molecules, H₂ molecules and solid I₂.", "Our list of phases has no other structure of this formula, so none was compared.", "The gap in r²SCAN+rVV10 is typically 20 to 30% too narrow, by our tests.", "With spin–orbit coupling a gap in r²SCAN+rVV10 is usually too narrow, so it needn't be nearer the real one than the gap without."], "structure": {"cell": {"a": 5.633, "b": 7.471, "c": 8.179, "alpha": 89.8, "beta": 86.31, "gamma": 72.42}, "sites": [["Ca", "2i", 0.1721, 0.2131, 0.4881], ["O", "2i", 0.1205, 0.9308, 0.6425], ["O", "2i", 0.1612, 0.5134, 0.6396], ["O", "2i", 0.1986, 0.6843, 0.322], ["O", "2i", 0.4612, 0.338, 0.3402], ["O", "2i", 0.4564, 0.9199, 0.3508], ["H", "2i", 0.0613, 0.9486, 0.7577], ["H", "2i", 0.1077, 0.5087, 0.7548], ["H", "2i", 0.1453, 0.6983, 0.2098], ["H", "2i", 0.2869, 0.8296, 0.645], ["H", "2i", 0.3029, 0.547, 0.3315], ["H", "2i", 0.311, 0.5582, 0.6444], ["H", "2i", 0.3636, 0.8263, 0.3396], ["H", "2i", 0.4486, 0.312, 0.2252], ["H", "2i", 0.4803, 0.0683, 0.7615], ["I", "2i", 0.1664, 0.2166, 0.0086]], "relaxed_in": "r²SCAN+rVV10", "before_relaxation": {"source": "a guess, made by putting other elements into another crystal's structure, and relaxing or resizing it with learned potentials", "space_group": "P-1", "cell": {"a": 5.809, "b": 7.517, "c": 8.003, "alpha": 89.95, "beta": 88.69, "gamma": 72.36}, "sites": [["Ca", "2i", 0.1735, 0.2136, 0.4788], ["O", "2i", 0.1321, 0.93, 0.6424], ["O", "2i", 0.1661, 0.5085, 0.6438], ["O", "2i", 0.188, 0.6882, 0.3307], ["O", "2i", 0.4571, 0.343, 0.3442], ["O", "2i", 0.4566, 0.9154, 0.3503], ["H", "2i", 0.087, 0.9534, 0.76], ["H", "2i", 0.1271, 0.4975, 0.7613], ["H", "2i", 0.1266, 0.7023, 0.2171], ["H", "2i", 0.2914, 0.8277, 0.6448], ["H", "2i", 0.2933, 0.5527, 0.3388], ["H", "2i", 0.3119, 0.5524, 0.6454], ["H", "2i", 0.3621, 0.8252, 0.3418], ["H", "2i", 0.4361, 0.3205, 0.2269], ["H", "2i", 0.4929, 0.0719, 0.765], ["I", "2i", 0.1674, 0.2114, 0.0162]]}}, "values": {"formation_energy_eV_per_atom": -1.332, "energy_above_hull_meV_per_atom": 0, "cohesive_energy_eV_per_atom": 3.77, "band_gap_eV": 3.75, "gap_is_direct": false, "least_direct_gap_eV": 3.77, "density_g_per_cm3": 2.6, "volume_Å3_per_atom": 10.23, "magnetic_order": "none", "formation_energy_with_spin_orbit_eV_per_atom": -1.33, "band_gap_with_spin_orbit_eV": 3.65, "least_direct_gap_with_spin_orbit_eV": 3.65, "dimensions_of_bonding": 2, "is_polar": false, "nearest_neighbours_Å": {"O–H": 0.97, "Ca–O": 2.38, "H–I": 2.53}, "neighbours": {"Ca": "8 O at 2.38 to 2.59 Å and 1 I at 3.92 Å [2 more O at 3.81 to 3.88 Å]", "O1, O2 and O5": "2 H at 0.97 to 1.01 Å (103° apart) and 2 Ca at 2.49 to 2.59 Å (Ca–O–Ca 107 to 112°)", "O3": "2 H at 0.98 and 1.02 Å (106° apart) and 1 Ca at 2.45 Å", "O4": "1 H at 0.97 Å and 1 Ca at 2.38 Å", "H1, H3, H8 and H9": "1 O at 0.97 to 0.98 Å, facing 1 I at 2.53 to 2.73 Å (O–H···I 139 to 156°)", "H2": "1 O at 0.97 Å, facing 1 I at 2.84 Å (O–H···I 134°)", "H4, H5, H6 and H7": "1 O at 1.00 to 1.02 Å, facing 1 O at 1.55 to 1.70 Å (O–H···O 173 to 178°)", "I": "1 H at 2.53 Å (bonded to another atom) and 1 Ca at 3.92 Å"}, "lowest_mixture_of_other_formulas": [{"formula": "CaI2·6H2O", "space_group": "P321", "share_of_atoms": 0.656, "formation_energy_eV_per_atom": -1.213, "structure_is_by_analogy": true}, {"formula": "H2O", "space_group": "R-3", "share_of_atoms": 0.188, "formation_energy_eV_per_atom": -1.067, "structure_is_from": "the Materials Project"}, {"formula": "Ca(OH)2", "space_group": "P-3m1", "share_of_atoms": 0.156, "formation_energy_eV_per_atom": -2.052, "structure_is_from": "the Materials Project"}], "energy_above_that_mixture_meV_per_atom": -15}, "notes_on_the_results": {"notes": ["DFT reaches this structure both by itself and after a learned potential has taken the relaxation's first steps. No distortion of lower symmetry was looked for, except any that an order of spins or orbitals brings, so the crystal may be unstable against one.", "Through its 8 O and 1 I, Ca shares edges with 3 Ca.", "The strongest bonds, judged by their lengths, form layers, and the shortest contact between those is H–I at 2.53 Å. Between atoms other than H it is O–I at 3.45 Å.", "The relaxed crystal is itself among the listed phases, one built by analogy with a form of BaO₅H₉I.", "No moments survive from a start with parallel spins.", "The band gap is indirect, from a point near k = (0.26, 0.17, −0.02) to Γ. At their nearest, the two edges' k-points lie 0.29 Å⁻¹ apart. The least direct gap lies at Γ. Here k is in the reciprocal axes of the conventional cell."]}, "run_times": {"relaxation_and_ground_state": ["The learned potential PET-MAD, first guess at the structure, which DFT may not use (32 atoms): 17 s on 4 vCPUs (Intel Xeon).", "r²SCAN+rVV10 single point, 3 runs (32 atoms): from 6 s (24 k-points) to 12 s (36 k-points, spin-polarised) on 16 vCPUs (Intel Xeon), summing to 29 s.", "r²SCAN+rVV10 relaxation, 4 runs (32 atoms): from 10 s (24 k-points, 3 steps) to 31 s (30 k-points, 8 steps) on 16 vCPUs (Intel Xeon), summing to 78 s.", "r²SCAN+rVV10 single point with band energies, 2 runs (32 atoms, 32 k-points): 10 s (bands at 45 k-points) and 22 s (bands at 140 k-points) on 16 vCPUs (Intel Xeon).", "r²SCAN+rVV10+SOC single point with band energies, 2 runs (32 atoms, 24 k-points): 22 s (with a search for the band edges over many further k-points) and 26 s (bands at 14 k-points) on 16 vCPUs (Intel Xeon).", "Together these used 51 vCPU-minutes."]}}